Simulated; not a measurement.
{"subject": "Diffusion of one Y adatom on Fe(110)", "series": ["Adatoms on Fe(110), in which the adatom changes", "Y adatoms on metals' bcc (110) faces, in which the substrate's metal changes"], "substrate": "The cell has Fe₆₄ and one adatom, in 9.91 × 9.91 Å at 109°, and is 21.6 Å high. It was cut from the bcc crystal (a = 2.861 Å in RPBE), with close-packed rows along x, and its lowest 32 atoms are held. In RPBE the slab's moments of over 0.3 μB are all parallel. The clean slab was relaxed in each semilocal method, also from one random shake, which found nothing lower by over 0.02 eV. No other reconstruction was tried, whatever the real face does.", "method": {"RPBE": "Plane-wave PAW in the DFT code, with a cutoff of 420 eV (the middle of a smooth one), 3 × 3 k-points centred on Γ, Gaussian smearing of 0.15 eV extrapolated to zero, and a dipole correction. Spin is collinear, with a free moment. Each site and saddle is converged to 0.03 eV/Å on DFT's own forces, and each saddle's DFT curvature along its path is negative or nearly zero, unless a doubt says otherwise. Forces had an SCF tolerance of 1e-6 eV an atom, which is looser than the default. Each energy had the default, and the program's search for lower electronic states. In a magnetic slab that search keeps the order of the slab's moments.", "r²SCAN+rVV10": "Converged in the same way at its own lattice constant (-0.2%), with a cutoff of 510 eV. Its points began at RPBE's, and it had no search of its own for other sites or paths.", "search": "The learned potential PET-OMat-S v1.0.0, corrected to this case's 13 RPBE points, proposed the structures. From 6 unlike places it found 1 site and traced 2 paths between sites, and 2 exchanges with one surface atom, of which DFT followed the lowest if it came within about 0.6 eV of the hops. Every energy here is DFT's, but which sites a saddle joins, and the stability of each point in other directions, rest on that corrected potential. An exchange that DFT didn't follow can still end far below the adatom's lowest site.", "left_out": "The energies have no zero-point or thermal part, and no spin–orbit coupling. The cell is neutral, and the surface has no defects but those named."}, "known_errors": ["Against 87 measured barriers on flat faces, mostly of metals, r²SCAN+rVV10's median error is 26% (0.08 eV), more often too high than too low, which misses our mark of 20%. Between cases that share an adatom or a substrate and differ by over 0.1 eV, it has the right order in 169 of 186 pairs, with a mean error of 47% of the mean difference. The measurements have errors too, and those of different laboratories sometimes differ severalfold. On the 67 that all three have, the median errors are 25% in r²SCAN+rVV10, 26% in PBEsol and 19% in RPBE.", "Against 26 measured adsorption energies of metal atoms, nearly all on metals, r²SCAN+rVV10's median error is 26% (0.53 eV; always guessing the measured median gives 15%), and it binds too strongly in 21. That misses our mark of 10%.", "A harder search from other starts, begun on another potential, was made for 24 random cases of this sort. It changed none of 31 barriers by over 0.03 eV, and 2 more had a value in only one of the searches. Rearranged structures are only met by chance, and it met one over 0.1 eV below the usual search's lowest in 1 of those cases. In one its lowest site was 1.6 eV (20%) higher.", "In 15 random cases on flat metals, two more layers with a finer k-mesh and more vacuum changed barriers by a mean of 0.01 eV (2% of their mean size) and at most 0.03 eV, and adsorption energies by a mean of 0.04 eV (1% or less of their mean size) and at most 0.14 eV. In 1 case the larger cell gave no barrier. In one more the two cells' lowest sites were unlike structures, 2.8 eV apart.", "In 11 random cases on flat metals, a wider cell changed barriers by a mean of 0.01 eV (3% of their mean size) and at most 0.07 eV, and adsorption energies by a mean of 0.04 eV (1% of their mean size) and at most 0.11 eV. In one more the two cells' lowest sites were unlike structures, 1.1 eV apart."], "meanings": "An adsorption energy is from the clean slab and the free atom, and is negative where the atom binds. A barrier for hopping is the highest saddle on the lowest route that was found from the adatom's lowest site to a copy of it, less that site's energy. A structure counts as rearranged, and not as a site, if an atom of the slab has left its place, or if the adatom lies over 2 Å below where it would touch the slab from above (by covalent radii).", "energies_eV": {"barrier for hopping, in the easiest direction": {"RPBE": 0.11, "r²SCAN+rVV10": 0.148}, "adsorption energy": {"RPBE": -4.894, "r²SCAN+rVV10": -5.591}}, "rates_per_second": {"about": "At 25, 100, 250 and 400 °C, for crossing one copy of that saddle from the site that its barrier counts from, by transition-state theory with no tunnelling or recrossing. Every method takes RPBE's prefactors, which treat the adatom alone, on a held slab, as a quantum harmonic oscillator. The prefactors haven't been checked against measurements, and an error of 0.1 eV in a barrier changes a rate 49-fold at 25 °C and 5.6-fold at 400 °C.", "hopping, in the easiest direction": {"prefactor": "1.6e12, 1.6e12, 1.6e12, 1.6e12 (from vibrations of 1.2, 1.5 and 5.1 THz at the site, and 1.1 and 5.1 THz across the saddle)", "RPBE": "2.3e10, 5.4e10, 1.4e11, 2.5e11", "r²SCAN+rVV10": "5.2e9, 1.6e10, 6.1e10, 1.3e11"}}, "routes_in_RPBE": {"barrier for hopping, in the easiest direction": "Routes of this height span the whole plane. On the corrected potential one of them has 1 move, of 2.5 Å, and advances by (0.8, -2.3) Å."}, "sites_and_saddles_in_RPBE": {"lowest site": {"place": "a long bridge (the lattice's own site)", "nearest_neighbours_A": "1 Fe at 2.61, 1 Fe at 2.62, 1 Fe at 2.91, 1 Fe at 2.92", "height_over_the_clean_slab's_outermost_atom_A": 2.09, "most_displaced_atom_of_the_slab": "Fe, by 0.10 Å", "adatom's_Bader_charge_e": 1.2, "adatom's_Hirshfeld_moment_muB_along_the_top_layer's": -0.41, "change_in_the_work_function_eV": -1.28, "atoms_around_the_adatom_A": "Y 0.00 0.00 0.00; Fe 0.82 1.17 -2.18; Fe -0.85 -1.19 -2.18; Fe 1.62 -1.16 -2.11; Fe -1.65 1.15 -2.11; Fe 3.26 1.13 -2.04; Fe -0.03 3.46 -2.04; Fe 0.01 -3.48 -2.04; Fe -3.29 -1.15 -2.04; Fe -0.01 -0.01 -4.16"}, "saddle of the hop": {"energy_over_the_lowest_site_eV": 0.11, "place": "a short bridge", "nearest_neighbours_A": "1 Fe at 2.56, 1 Fe at 2.57", "height_over_the_clean_slab's_outermost_atom_A": 2.1, "most_displaced_atom_of_the_slab": "Fe, by 0.13 Å", "adatom's_Bader_charge_e": 1.2, "adatom's_Hirshfeld_moment_muB_along_the_top_layer's": -0.37, "change_in_the_work_function_eV": -1.29, "adatom's_rough_share_of_the_motion_along_the_path": 0.96, "atoms_around_the_adatom_A": "Y 0.00 0.00 0.00; Fe 1.25 -0.02 -2.23; Fe -1.28 -0.01 -2.22; Fe 0.38 2.27 -2.09; Fe -0.40 -2.30 -2.09; Fe -2.08 2.29 -2.06; Fe 2.05 -2.32 -2.06; Fe 2.85 2.29 -2.06"}}, "clean_surface": {"work_function_eV": {"RPBE": 4.62, "r²SCAN+rVV10": 4.99}, "top_layer's_d_band_centre_from_the_Fermi_level_eV": {"RPBE": {"Fe": -0.7}}, "largest_Hirshfeld_moment_of_an_atom_muB": {"RPBE": 2.73, "r²SCAN+rVV10": 2.88}}, "free_atom": {"moment_muB": {"RPBE": 1.0, "r²SCAN+rVV10": 1.0}}, "run_times": ["r²SCAN+rVV10 relaxation of a bulk metal in the DFT code (1 atoms): 10 s on 8 vCPUs (AMD EPYC).", "r²SCAN+rVV10 relaxation of a clean slab (64 atoms): 313 s on 16 vCPUs (AMD EPYC).", "RPBE relaxation of a bulk metal in the DFT code (1 atoms): 7 s on 8 vCPUs (AMD EPYC).", "RPBE relaxation of a clean slab, 2 runs (64 atoms): 170 to 349 s each on 16 vCPUs (Intel Xeon).", "search for sites and paths on the learned potential PET-OMat-S v1.0.0 (65 atoms): 199 s on 8 vCPUs (Intel Xeon).", "RPBE single points that steer the search in the DFT code, 3 runs (65 atoms): 16 to 23 s each on one H100.", "search for sites and paths on the learned potential PET-OMat-S v1.0.0, corrected to the DFT points so far, 3 runs (65 atoms): 59 to 130 s each on 8 vCPUs (Intel Xeon).", "RPBE points that settle a minimum, and its search for lower states, in the DFT code (65 atoms): 44 s on one H100.", "RPBE points that settle a saddle, and its search for lower states, in the DFT code, 2 runs (65 atoms): 43 to 44 s each on one H100.", "RPBE single point of a clean slab, with the search for lower states, in the DFT code (64 atoms): 142 s on 16 vCPUs (AMD EPYC).", "RPBE states of a free atom in the DFT code (1 atoms): 20 s on 8 vCPUs (AMD EPYC).", "RPBE single points for the adatom's vibrations in the DFT code, 2 runs (65 atoms): 27 to 29 s each on one H100.", "r²SCAN+rVV10 single point of a clean slab, with the search for lower states, in the DFT code (64 atoms): 958 s on 16 vCPUs (Intel Xeon).", "r²SCAN+rVV10 states of a free atom in the DFT code (1 atoms): 197 s on 8 vCPUs (Intel Xeon).", "r²SCAN+rVV10 points that settle a minimum, and its search for lower states, in the DFT code (65 atoms): 42 s on one H100.", "r²SCAN+rVV10 points that settle a saddle, and its search for lower states, in the DFT code (65 atoms): 57 s on one H100."]}